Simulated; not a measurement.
{"property": "adsorption energy beyond DFT", "adsorbate": "Hacac", "adsorbate_name": "acetylacetone (enol)", "adsorbate_formula": "C5H8O2", "surface": "a free monolayer of MoS₂", "series": ["Adsorption of the β-diketones on a free monolayer of MoS₂, changing the end groups", "Adsorption of Hacac on layered materials, changing the material"], "definition": "The energy of the slab with one adsorbate, less those of the relaxed clean slab and the free adsorbate, so that a negative one means binding. It has no zero-point, thermal or spin–orbit term.", "slab": "The sheet has the bulk crystal's lattice, and one atom is held so that it can't drift. Its cell has 32 S and 16 Mo, and one adsorbate on one side, which is 0.72 per nm².", "structures": "A value beyond DFT is from single points on r²SCAN+rVV10's lattice and structures, and not at its own minimum. The structure with the adsorbate is the lowest found in which it stays whole, from poses that learned potentials proposed. No atom of it is within bonding distance of the surface, and it has no ordinary hydrogen bond.", "methods": {"RPA": "Exact exchange and the RPA's correlation on PBEsol's orbitals, with PAW, cutoffs of 570 eV for the orbitals and 200 eV for the response, and the DFT code's own corrections for that cutoff and for the mesh. It takes the whole slab, without spin, in a cell 18 Å high, with the k-point (0.5, 0.5), and the free adsorbate in a box. rSE adds renormalised single excitations.", "the functionals": "Plane-wave PAW DFT, with a dipole correction and Gaussian smearing of 0.01 eV, extrapolated to none. r²SCAN+rVV10 relaxed the slabs at a cutoff of 570 eV with a shifted 2×2 mesh. rev-vdW-DF2, RPBE-D3, HSE06-D3 and ωB97M-V are self-consistent single points on those structures, at 510 eV (570 for ωB97M-V). D3 is the dftd3 library's, with zero damping for RPBE and Becke–Johnson damping for HSE06. The free adsorbate is in a box, at Γ, relaxed from a conformer that the learned potential OrbMol chose. The DFT code's cutoffs are the middle of a smooth edge, and its single points have its search for lower electronic states. The slab's runs have no spin, and that with the adsorbate was tested for a magnetic state."}, "known_errors": {"beyond DFT": "This sort of face and adsorbate is unchecked against measurements. In 76 adsorptions on covalent faces, mostly weak ones (with a median of 0.4 eV), correcting a cluster to CCSD(T) moved RPA+rSE by 0.03 eV (6%) on average, and the RPA alone lay 0.09 eV (17%) from the result. In tests of convergence alone, a finer mesh or a higher response cutoff moved the RPA by 0.01 eV (1%) on average.", "the functionals": "Against 9 measured energies of hydrocarbons, N₂ and CO on graphite or graphene, r²SCAN+rVV10 passed our check. It missed them by 0.01 eV on average (3% of their mean), and changes between like cases by 0.02 eV (7%). The other methods' errors in the energies were 6% in rev-vdW-DF2 and 6% in RPBE-D3. No other layered crystal was checked, so this case counts as unchecked. In 76 adsorptions of molecules on silicon and, less often, its oxide and nitride, mostly weak ones, the mean differences from our values corrected to CCSD(T) were 8% (0.05 eV) for r²SCAN+rVV10, 10% for rev-vdW-DF2, 12% for ωB97M-V, 15% for RPBE-D3 and 17% for HSE06-D3. In 70 random cases, two searches that were at least as thorough as this one differed by over 0.05 eV in five (by up to 1.2 eV, or about 50%), and in a sixth only one of them found a minimum with the molecule whole. So a lower structure is missed in a few per cent or more. In 25 cases, 1.3 to 2 times the area moved the energy by 0.02 eV on average (1%), and 0.19 at most. In 27 cases on nine crystalline faces, a slab half as thick again moved it by 0.01 eV on average (1%) and 0.08 at most, but on rutile TiO₂(110) the thickness moved it by up to 0.3 eV (12%)."}, "adsorption_energy_eV": {"RPA+rSE": -0.52, "RPA": -0.46, "r²SCAN+rVV10": -0.54, "rev-vdW-DF2": -0.51, "RPBE-D3": -0.55, "HSE06-D3": -0.7, "ωB97M-V": -0.66}, "agreement": "All the methods agree on the sign.", "parts_of_RPA+rSE_eV": {"without_correlation": 0.45, "RPA_correlation": -0.91, "single_excitations": -0.06}, "structure": {"about": "In Å, from the slab's nearest atom, with z along the outward normal.", "cell_ang": [[12.693, 0.0, 0.0], [-6.346, 10.992, 0.0], [0.0, 0.0, 24.0]], "adsorbate": ["C -5.94 -1.23 3.31", "C -4.59 -0.61 3.17", "O -4.48 0.63 3.01", "C -3.43 -1.45 3.25", "C -2.17 -0.89 3.23", "C -0.91 -1.66 3.38", "O -2.01 0.41 3.08", "H -6.07 -2.05 2.60", "H -6.72 -0.48 3.15", "H -6.05 -1.65 4.31", "H -3.54 -2.51 3.37", "H -0.40 -1.33 4.29", "H -1.10 -2.73 3.43", "H -0.24 -1.45 2.55", "H -2.96 0.78 3.01"], "nearest_atoms_of_the_slab": ["S 0.00 0.00 0.00", "S -4.75 -2.75 0.00", "S -3.17 0.00 -0.01", "S -1.59 -2.75 0.00", "S -6.34 0.00 0.00", "S -7.93 -2.75 0.00", "S 1.59 -2.75 0.01", "S -4.75 2.74 0.00", "S -1.58 2.74 0.00", "Mo 0.00 -1.83 -1.55"]}, "run_times": ["the RPA on PBEsol's orbitals, in the DFT code, 2 runs (48 to 63 atoms): 45 to 49 s each on one H200.", "the RPA on PBEsol's orbitals, for the free adsorbate, in the DFT code (15 atoms): 66 s on one H100."]}